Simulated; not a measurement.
{"property": "hyperfine couplings of a paramagnetic defect, as ESR and ENDOR would see them", "host": "polar orthorhombic HfO₂", "formula": "HfO2", "defect": "C on a site of O next to C on a site of O", "symbol": "C_O–C_O", "charge": -1, "spin_S": "1/2", "lies_on": "site 2 of O's 2 kinds (4 Hf at a mean 2.18 Å in the crystal) and site 2 of O's 2 kinds (4 Hf at a mean 2.18 Å in the crystal)", "method": "Every coupling is calculated by DFT, and not measured, in the plane-wave PAW program VASP 6.6.1 (a patched build), with the tensors as in Szász, Hornos, Marsman and Gali (Phys. Rev. B 88, 075202). Each is under its method's name: the screened hybrid HSE06; DD-PBE0, an unscreened hybrid with a share of 1/ε∞ = 0.212 of exact exchange (with ε∞ from r²SCAN in our DFT code); the meta-GGA r²SCAN; or the GGA PBEsol. With less exact exchange a trapped carrier tends to spread further. The cell has 144 sites, on r²SCAN's lattice from our DFT code, with the Γ point alone, a cutoff of 400 eV and the PAW files C, Hf_sv and O. The starting structure and the spin came from an earlier search over sites, shapes and spins, in r²SCAN and HSE06 in our DFT code. HSE06 relaxed it at that spin, aiming at forces under 0.05 eV/Å. Each method was then made self-consistent at that one structure and spin, from HSE06's orbitals. The contact term includes VASP's perturbative term for the core's polarisation at C and O, which VASP finds with a GGA's potential in every method. It leaves out the frozen core's polarisation at Hf. No quadrupole coupling is given for Hf, as the field gradient there depends too much on the PAW file or on spin–orbit coupling. The calculation is scalar-relativistic, with no spin–orbit coupling, and so has no g shift and no orbital term. It has no vibrations either. Nuclear spins, moments and abundances are from EasySpin's table, after Stone (IAEA INDC(NDS)-0658 and 0650).", "lab_check": "Couplings of a host's own d metal, or of a guest like it, with spin in its d shell are hardly checked, and may be as poor as those of other transition metals. For transition-metal guests' own nuclei, the method missed its check against 28 measured couplings: HSE06's median error in a coupling's size was 39%, with 8 within 30%. DD-PBE0's was 39%, r²SCAN's 51% and PBEsol's 48%. Even the 16 d³ and d⁵ ions of V to Fe, which have little orbital moment, were all too small in size in HSE06, by 30 to 57%. The 5 d⁷ and d⁸ ions of Co, Ni and Cu, whose orbital term is left out, were all too large, by 15 to 216%. For nuclei other than transition-metal guests' own, the method passed its check against 73 measured couplings of 45 centres: HSE06's median error in a coupling's size was 7%, with 65 within 30%. DD-PBE0's was 7%, r²SCAN's 10% and PBEsol's 19%. HSE06's median error in 16 measured quadrupole couplings' sizes was 8%, and 58 of 71 centres had the point group of their source's model. Signs weren't checked, and many of the measured values were read from abstracts or from others' tables. Another 8 measured centres have no finished calculation.", "known_error": "In tests in HSE06 on a few centres, the largest coupling of the atom with the most spin changed by up to 7% in a cell twice as large (5 centres, in SiC, AlN, Si₃N₄ and HfO₂), by up to 3% with a higher cutoff and finer grids (9 centres), and by under 1% when relaxed further (10). In the first two of those tests, weaker couplings changed by up to 11% and 6%. All of those were at the Γ point. For five more centres in smaller cells of InGaZnO₄, In₂O₃ and ZnO, three of them at a mean-value point, the higher cutoff and finer grids changed none by over 4%. In narrower gaps the spin reaches further, and the errors are larger: for Se⁺ in Si, in PBEsol, 512 sites on a mesh changed the nearest Si's coupling by about 20%, and a weaker one by over a factor of two. Each PAW file was tested on a few small radicals or free ions, against all-electron X2C in PySCF in the same functional, with the coupling's operator by our own code. Each isotope below has VASP's error in a for the worst test with s-like spin, and for the worst with pure p or d spin, whose a comes from polarisation alone, where there was such a test. Those errors are percentages of the all-electron HSE06 value, and a positive one lies on the side away from zero. With p or d spin, much of r²SCAN's and PBEsol's difference from HSE06 in a is this error in the core's treatment, so b and the atoms' spins compare the functionals more fairly. The field gradients weren't tested in that way. Quadrupole couplings of B, Zn, Ga, Ge and In may be somewhat off. Searching 61 defects again, with three times the random moves, found a lower state at 7 of their 183 stable charges (4%).", "definitions": "Couplings are for H = S·A·I, with the state's whole spin S, and include the sign of the isotope's magnetic moment. The isotropic part a is the contact term. The axial part b is half of the dipolar principal value of largest size, so an axial tensor has a + 2b along its axis and a − b across it. At g = 2, 28.0 MHz splits a line by 1 mT. Vzz is the electric field gradient's principal value of largest size, and η is |Vxx − Vyy|/|Vzz|. In the methods other than HSE06, b and Vzz are from the principal values whose axes lie nearest to HSE06's. An atom's spin is the net spin, in electrons, of all the space that is nearer to it than to any other atom, so a vacancy's is shared among its neighbours. The parts by angular momentum are those within its PAW sphere, which misses much of a diffuse orbital and can take in some of a neighbour's. Places are in Å from the defect's middle. They and the axes are in the Cartesian frame of the primitive cell below. A small v is a vacancy.", "notes": ["Spin lies in the d shell of Hf. Except in high-spin d⁵ and octahedral d³, the missing orbital term can change its couplings by up to a factor of three, or even their sign.", "In the search for starts this host's cell held electrons even around isovalent Zr, so a weakly held electron may be partly the host's own."], "structure_in_HSE06": {"in_words": "One C lies 0.56 Å from a 4-fold site of O, with 1 C at 1.48 Å, 4 Hf at 2.18 to 2.52 Å and 3 O at 2.63 to 2.79 Å. One C lies 0.51 Å from a 4-fold site of O, with 1 C at 1.48 Å, 4 Hf at 2.14 to 2.45 Å and 2 O at 2.74 to 2.76 Å. Those two atoms are 1.48 Å apart.", "atoms_as_element_x_y_z_spin": ["C -0.06 -0.03 -0.73 0.41", "C 0.06 0.03 0.73 0.21", "Hf 1.73 -1.06 -0.05 -0.01", "Hf -1.32 1.56 0.10 0.01", "Hf -1.40 -0.90 -2.41 0.08", "Hf 1.16 1.32 2.33 0.05", "Hf -1.45 -0.94 2.40 0.06", "Hf 1.16 1.43 -2.39 0.06", "O 0.60 2.52 -0.75 0.02", "O -0.58 2.44 1.87 0.01", "O -2.00 -1.98 -0.70 0.02", "O -2.62 0.44 1.26 0.00", "O -2.76 0.41 -1.27 0.01", "O 2.68 0.42 -1.31 0.01", "O 0.74 -2.76 -0.68 0.00", "O 2.86 0.38 1.22 0.01", "O -0.02 0.02 3.61 0.00", "O 0.16 0.06 -3.66 0.00"]}, "spin_on_all_atoms_by_element": {"HSE06": {"C": 0.62, "Hf": 0.26, "O": 0.13}, "DD-PBE0": {"C": 0.61, "Hf": 0.26, "O": 0.13}, "r²SCAN": {"C": 0.61, "Hf": 0.26, "O": 0.14}, "PBEsol": {"C": 0.57, "Hf": 0.27, "O": 0.16}}, "isotopes": {"¹³C": {"I": "1/2", "γ/2π_MHz/T": 10.708, "natural_abundance_percent": 1.07, "tests_on_radicals": {"with s-like spin": {"all_electron_a_in_HSE06_MHz": 288, "VASP's_error_percent": {"HSE06": 1, "r²SCAN": 9, "PBEsol": 5}}, "with pure p spin": {"all_electron_a_in_HSE06_MHz": 83.2, "VASP's_error_percent": {"HSE06": 5, "r²SCAN": 40, "PBEsol": 19}}, "VASP's_error_in_b_in_HSE06_percent": 3}}, "¹⁷⁷Hf": {"I": "7/2", "γ/2π_MHz/T": 1.728, "Q_barn": 3.37, "natural_abundance_percent": 18.6, "tests_on_radicals": {"with pure d spin": "none", "with s-like spin": {"all_electron_a_in_HSE06_MHz": 511, "VASP's_error_percent": {"HSE06": 10, "r²SCAN": 10, "PBEsol": 12}}, "VASP's_error_in_b_in_HSE06_percent": -7}}, "¹⁷O": {"I": "5/2", "γ/2π_MHz/T": -5.774, "Q_barn": -0.0256, "natural_abundance_percent": 0.038, "tests_on_radicals": {"with s-like spin": {"all_electron_a_in_HSE06_MHz": -275, "VASP's_error_percent": {"HSE06": 3, "r²SCAN": 15, "PBEsol": 6}}, "with pure p spin": {"all_electron_a_in_HSE06_MHz": -58.8, "VASP's_error_percent": {"HSE06": 5, "r²SCAN": 69, "PBEsol": 19}}, "VASP's_error_in_b_in_HSE06_percent": 2}}}, "about_the_shells": "No symmetry was imposed on the runs. The approximate point group has those of the crystal's operations that keep the nearby atoms within 0.07 Å (0.2 Å in a flexible network, if its bonds match), and the main spins and their couplings within 15%, in HSE06 or on a mesh if one was run. Spins and tensors are averaged over it, since the supercell and its k-point often have less symmetry than the defect. Where they split like nuclei by more than that, the group found is too low. A shell is the nuclei of one element that lie about as far from the defect's middle and whose principal values match within about 5% of the largest, by symmetry or by chance. Its values are their mean, and its place, neighbours and axis are those of one of them. Only the defect's own atoms, those with the most spin and the most strongly coupled are given, and none that lies nearly as close to the defect's image in the next cell. The values are for one frozen structure, whose spin can be gathered on fewer atoms than ESR finds. A real centre that hops or tunnels between like distortions shows their average, and one on another of the host's sites may differ.", "approximate_point_group": "C1", "shells": [{"nucleus": "¹³C", "count": 1, "role": "the defect's own and the one with the most spin in HSE06", "place_Å": "-0.06 -0.03 -0.73", "neighbours": "1 C at 1.48 Å and 4 Hf at 2.18 to 2.52 Å", "spin_on_each_atom": {"HSE06": 0.406, "DD-PBE0": 0.402, "r²SCAN": 0.406, "PBEsol": 0.365}, "spin_in_its_sphere_in_HSE06": {"s": 0.011, "p": 0.198}, "isotropic_a_MHz": {"HSE06": 26.8, "DD-PBE0": 25.1, "r²SCAN": 55.1, "PBEsol": 21.2}, "core's_part_of_a_in_HSE06_MHz": -42.2, "axial_b_MHz": {"HSE06": 37.2, "DD-PBE0": 36.8, "r²SCAN": 38.6, "PBEsol": 32.7}, "principal_values_in_HSE06_MHz": [101, -10.5, -10.3], "axis_of_b_in_HSE06": "0.68 0.73 -0.01"}, {"nucleus": "¹³C", "count": 1, "role": "the defect's own", "place_Å": "0.06 0.03 0.73", "from_the_nearest_atom_with_the_most_spin_Å": 1.48, "neighbours": "1 C at 1.48 Å and 4 Hf at 2.14 to 2.45 Å", "spin_on_each_atom": {"HSE06": 0.21, "DD-PBE0": 0.209, "r²SCAN": 0.2, "PBEsol": 0.204}, "spin_in_its_sphere_in_HSE06": {"s": 0.003, "p": 0.088}, "isotropic_a_MHz": {"HSE06": -1.57, "DD-PBE0": -1.88, "r²SCAN": 10.8, "PBEsol": 0.13}, "core's_part_of_a_in_HSE06_MHz": -19.2, "axial_b_MHz": {"HSE06": 17.8, "DD-PBE0": 17.7, "r²SCAN": 17.2, "PBEsol": 16.6}, "principal_values_in_HSE06_MHz": [34.0, -20.4, -18.3], "axis_of_b_in_HSE06": "0.65 0.74 -0.16"}, {"nucleus": "¹⁷⁷Hf", "count": 2, "place_Å": "-1.45 -0.94 2.40", "from_the_nearest_atom_with_the_most_spin_Å": 3.55, "neighbours": "6 O at 2.04 to 2.26 Å and 1 C at 2.45 Å", "spin_on_each_atom": {"HSE06": 0.068, "DD-PBE0": 0.067, "r²SCAN": 0.068, "PBEsol": 0.069}, "spin_in_its_sphere_in_HSE06": {"s": 0.003, "p": 0.003, "d": 0.053}, "isotropic_a_MHz": {"HSE06": 85.4, "DD-PBE0": 85.0, "r²SCAN": 80.1, "PBEsol": 78.5}, "axial_b_MHz": {"HSE06": 5.8, "DD-PBE0": 5.85, "r²SCAN": 5.31, "PBEsol": 5.69}, "principal_values_in_HSE06_MHz": [97.0, 80.7, 78.4], "axis_of_b_in_HSE06": "-0.57 -0.29 0.77"}, {"nucleus": "¹⁷⁷Hf", "count": 1, "place_Å": "1.16 1.32 2.33", "from_the_nearest_atom_with_the_most_spin_Å": 3.56, "neighbours": "6 O at 2.05 to 2.27 Å and 1 C at 2.33 Å", "spin_on_each_atom": {"HSE06": 0.053, "DD-PBE0": 0.053, "r²SCAN": 0.054, "PBEsol": 0.053}, "spin_in_its_sphere_in_HSE06": {"s": 0.002, "p": 0.002, "d": 0.041}, "isotropic_a_MHz": {"HSE06": 76.3, "DD-PBE0": 76.4, "r²SCAN": 73.1, "PBEsol": 72.6}, "axial_b_MHz": {"HSE06": 4.15, "DD-PBE0": 4.21, "r²SCAN": 3.78, "PBEsol": 4.25}, "principal_values_in_HSE06_MHz": [84.6, 73.5, 70.8], "axis_of_b_in_HSE06": "0.28 0.31 0.91"}, {"nucleus": "¹⁷⁷Hf", "count": 1, "place_Å": "1.16 1.43 -2.39", "from_the_nearest_atom_with_the_most_spin_Å": 2.52, "neighbours": "6 O at 2.05 to 2.42 Å and 1 C at 2.52 Å", "spin_on_each_atom": {"HSE06": 0.056, "DD-PBE0": 0.055, "r²SCAN": 0.055, "PBEsol": 0.054}, "spin_in_its_sphere_in_HSE06": {"s": 0.002, "p": 0.004, "d": 0.04}, "isotropic_a_MHz": {"HSE06": 51.2, "DD-PBE0": 50.6, "r²SCAN": 47.5, "PBEsol": 44.2}, "axial_b_MHz": {"HSE06": 6.31, "DD-PBE0": 6.32, "r²SCAN": 5.95, "PBEsol": 5.9}, "principal_values_in_HSE06_MHz": [63.9, 46.0, 43.9], "axis_of_b_in_HSE06": "0.50 0.68 -0.53"}, {"nucleus": "¹⁷⁷Hf", "count": 1, "place_Å": "-1.32 1.56 0.10", "from_the_nearest_atom_with_the_most_spin_Å": 2.19, "neighbours": "6 O at 2.03 to 2.86 Å and 2 C at 2.16 to 2.19 Å", "spin_on_each_atom": {"HSE06": 0.006, "DD-PBE0": 0.007, "r²SCAN": 0.005, "PBEsol": 0.01}, "spin_in_its_sphere_in_HSE06": {"d": 0.003}, "isotropic_a_MHz": {"HSE06": -13.2, "DD-PBE0": -12.9, "r²SCAN": -15.8, "PBEsol": -11.6}, "axial_b_MHz": {"HSE06": -0.71, "DD-PBE0": -0.71, "r²SCAN": -0.71, "PBEsol": -0.67}, "principal_values_in_HSE06_MHz": [-14.6, -13.0, -12.0], "axis_of_b_in_HSE06": "0.01 1.00 -0.08"}, {"nucleus": "¹⁷⁷Hf", "count": 1, "place_Å": "1.73 -1.06 -0.05", "from_the_nearest_atom_with_the_most_spin_Å": 2.18, "neighbours": "5 O at 2.07 to 2.22 Å and 2 C at 2.14 to 2.18 Å", "spin_on_each_atom": {"HSE06": -0.009, "DD-PBE0": -0.008, "r²SCAN": -0.009, "PBEsol": -0.003}, "spin_in_its_sphere_in_HSE06": {"p": -0.001, "d": -0.01}, "isotropic_a_MHz": {"HSE06": -10.5, "DD-PBE0": -10.4, "r²SCAN": -12.6, "PBEsol": -9.55}, "axial_b_MHz": {"HSE06": 0.37, "DD-PBE0": 0.37, "r²SCAN": 0.41, "PBEsol": 0.39}, "principal_values_in_HSE06_MHz": [-11.1, -10.8, -9.81], "axis_of_b_in_HSE06": "0.20 0.29 0.94"}, {"nucleus": "¹⁷O", "count": 1, "place_Å": "2.68 0.42 -1.31", "from_the_nearest_atom_with_the_most_spin_Å": 2.83, "neighbours": "4 Hf at 2.12 to 2.22 Å", "spin_on_each_atom": {"HSE06": 0.011, "DD-PBE0": 0.011, "r²SCAN": 0.011, "PBEsol": 0.012}, "spin_in_its_sphere_in_HSE06": {"s": 0.001, "p": 0.006}, "isotropic_a_MHz": {"HSE06": -6.41, "DD-PBE0": -6.34, "r²SCAN": -7.05, "PBEsol": -5.86}, "core's_part_of_a_in_HSE06_MHz": 1.02, "axial_b_MHz": {"HSE06": -1.61, "DD-PBE0": -1.62, "r²SCAN": -1.74, "PBEsol": -1.62}, "principal_values_in_HSE06_MHz": [-9.63, -4.85, -4.73], "axis_of_b_in_HSE06": "0.84 0.23 -0.49", "quadrupole_coupling_eQVzz/h_MHz": {"HSE06": -1.41, "DD-PBE0": -1.41, "r²SCAN": -1.43, "PBEsol": -1.37}, "η_in_HSE06": 0.66}], "agreement_between_methods": {"about": "Each is against HSE06. The overlap is 1 − Σ|s − s′|/Σ(|s| + |s′|) over all atoms, and is 1 where their spins are the same. The counts and the mean are over the shells above that have a principal value of 5 MHz or more in HSE06, and the mean is of the changes' sizes, in the principal value whose axis lies nearest to that of HSE06's largest. DD-PBE0 has nearly HSE06's share of exact exchange in this host, so their agreement is little test.", "DD-PBE0": {"overlap_of_the_atoms'_spins": 1.0, "shells_with_the_same_sign_of_a": "8 of 8", "same_strongest_shell": true, "mean_change_in_the_largest_principal_value_percent": 1}, "r²SCAN": {"overlap_of_the_atoms'_spins": 0.99, "shells_with_the_same_sign_of_a": "7 of 8", "same_strongest_shell": true, "mean_change_in_the_largest_principal_value_percent": 16}, "PBEsol": {"overlap_of_the_atoms'_spins": 0.95, "shells_with_the_same_sign_of_a": "7 of 8", "same_strongest_shell": false, "mean_change_in_the_largest_principal_value_percent": 8}}, "host_crystal": {"space_group": "Pca2_1", "primitive_cell_Å": ["0.0000 5.0301 0.0000", "0.0000 0.0000 5.0588", "5.2461 0.0000 0.0000"], "supercell_matrix": [[-2, 1, -1], [1, -2, -1], [-1, -2, 1]], "nearest_image_Å": 12.4}, "run_times": ["a rough start in PBEsol or PBEsol+U, an HSE06 relaxation, and the couplings in HSE06 and then in the three other methods, in VASP (144 atoms): 5,425 s on 16 vCPUs (Intel Xeon)."]}